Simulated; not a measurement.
{"formula": "Ba4ONF2", "space_group": "P2/m", "property": "orbital make-up of the electronic states", "method": {"name": "r²SCAN, with Löwdin's projections of the states", "program": "our DFT code", "known_error": "In our tests on 61 crystals, our DFT code and VASP agreed within 0.05 eV on a centre and 1 point on a share nine times in ten, but another choice of orbitals often changes a share by 10 to 60% of itself, and typically moves a centre by 0.1 eV, or by 0.3 for an early metal's d and 0.7 for a metal's p."}, "notes": ["Our DFT code projects the states on free atoms' orbitals, made orthogonal by Löwdin's method, and our own script averages over energy, so counts and shares are approximate.", "A shell's centre is the mean energy of the middle 80% of its filled states, over all its element's atoms, and its marks are the means around their 10% and 90% points. Its count includes its share of the bonds, so a formally empty shell has one too.", "What a shell has below the lowest energy that is counted, as in the 2s bands of N, O and F, is left out, so its count can be short.", "Energies are from the Fermi level, and states are counted down to −12 eV, or −17 for Ba 5p. A shell may have gaps between its marks, so its centre is a mean and needn't be a level. Weight in a distant band can pull a mark far out, and the centre too.", "Densities of states are of both spins, and are converged to about 5%, except beside narrow peaks and in dips. Those at the Fermi level are averaged over about 0.1 eV, so beside a steep edge they take in its tail.", "The rest of the states lies in shells that aren't named, such as most elements' outer s, or in no orbital, as between the atoms. Most metals' empty p shells aren't projected on, so their neighbours' counts and shares take in part of that weight.", "The empty d shell of Ba is projected on for the shares, and not for the counts.", "The d shell of Ba is wide enough to take in part of the neighbours' states, so its weight at the Fermi level can be too high.", "These states are calculated without spin–orbit coupling, which would split Ba 5p."], "structure": {"cell": {"a": 6.81, "b": 3.952, "c": 6.898, "beta": 109.14}, "sites": [["Ba", "2m", 0.2566, 0, 0.7667], ["Ba", "2n", 0.2462, 0.5, 0.2294], ["O", "1a", 0, 0, 0], ["N", "1e", 0.5, 0.5, 0], ["F", "1f", 0, 0.5, 0.5], ["F", "1g", 0.5, 0, 0.5]], "relaxed_in": "r²SCAN", "starting_structure": "a calculated one from the Alexandria database"}, "values": {"filled_shells": {"Ba 5p": {"electrons_per_atom": 5.9, "centre_eV": -14.36, "lower_mark_eV": -15.2, "upper_mark_eV": -13.5}, "O 2p": {"electrons_per_atom": 5.3, "centre_eV": -4.23, "lower_mark_eV": -4.4, "upper_mark_eV": -4.1}, "N 2p": {"electrons_per_atom": 4.7, "centre_eV": -2.2, "lower_mark_eV": -2.4, "upper_mark_eV": -2.0}, "F 2p": {"electrons_per_atom": 5.7, "centre_eV": -7.59, "lower_mark_eV": -7.8, "upper_mark_eV": -7.4}}, "states_at_the_fermi_level_per_eV_per_atom": 0.25, "mean_states_per_eV_per_atom_in_ranges_from_the_fermi_level": {"−1.5 to 0 eV": 0.083, "−0.3 to 0 eV": 0.22, "0 to 0.3 eV": 0.32, "0 to 1.5 eV": 0.5}, "shares_at_the_fermi_level_percent": {"Ba 5d": 94, "F 2p": 1, "N 2p": 1, "O 2p": 1, "the rest": 3}, "states_at_the_fermi_level_per_eV_per_atom_of_its_element": {"Ba 5d": 0.46, "O 2p": 0.012, "N 2p": 0.021, "F 2p": 0.012}}, "ground_state": {"method": "r²SCAN", "program": "our DFT code", "energy_above_hull_meV_per_atom": 69, "magnetic_order": "none"}, "notes_on_the_results": {"notes": ["Within 1.5 eV of the Fermi level the density of states, per eV and atom and averaged over about 0.1 eV, is highest (0.93) at +1.45 eV. Unaveraged, it is under 0.002, as in a gap or a very light band, from about −1.89 to −0.84 eV."]}, "run_times": {"this_property": ["Our DFT code, r²SCAN single point with density of states, 2 runs (8 atoms, 324 k-points, 1,700-point k-mesh for the density of states): 21 to 50 s each on 16 vCPUs.", "Of these, the runs added for the analysis of the shells (methods run: r²SCAN) used 13 vCPU-minutes.", "Of these, the runs added for the analysis of the Fermi level (methods run: r²SCAN) used 5.6 vCPU-minutes.", "A calculation may also rest on runs that weren't added for it."]}}